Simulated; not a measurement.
{"formula": "Pd3P2Se6S2", "space_group": "P-3m1", "property": "Seebeck coefficient against doping and temperature", "of": {"carriers": "electrons"}, "method": {"name": "Boltzmann equation at a constant relaxation time, on r²SCAN's bands with spin–orbit coupling and without rVV10", "program": "The DFT code and BoltzTraP2 26.3.1", "known_error": "In our only tests with gaps over 1 eV in r²SCAN, on three oxides and TiCoSb, whose gaps reach 2.2 eV, it fell short of all 14 measured coefficients, typically by a third."}, "notes": ["BoltzTraP2 interpolated the bands from 78 k-points that symmetry leaves distinct, and misses further points near the edges by about 5 meV.", "Each mass is that of one parabolic band with as many electrons and the same conductivity or Seebeck coefficient.", "The values without an axis are for grains of all orientations side by side.", "While one sign of carrier conducts, the coefficient depends on how the relaxation time changes with energy, and not on its length. The second set of values has scattering in proportion to the density of states, which in doped crystals missed measurements by more, nearly always falling short, and sometimes had the wrong sign.", "Doping only moves the Fermi level in the static crystal's bands, which is crude at 10²¹ per cm³. Phonon drag and polarons are left out, and whether the crystal can be so doped or so heated isn't calculated.", "The remaining notes are on the crystal's structure and ground state.", "The gap in r²SCAN+rVV10 is typically 20 to 30% too narrow, by our tests."], "structure": {"cell": {"a": 7.149, "c": 7.353}, "sites": [["Pd", "3e", 0.5, 0, 0], ["P", "2d", "1/3", "2/3", 0.35], ["Se", "6i", 0.175, 0.825, 0.1923], ["S", "2d", "1/3", "2/3", 0.6109]], "relaxed_in": "r²SCAN+rVV10", "starting_structure": "a calculated one, made by putting other elements into a structure from the Materials Project or the Crystallography Open Database and relaxing it with the learned potential PET-OMat"}, "values": {"net_doping_per_cm3": [1e+18, 1e+19, 1e+20, 1e+21], "seebeck_coefficient_microvolt_per_K": {"300 K": [-476, -282, -120, -59], "600 K": [-607, -410, -230, -99], "900 K": [-684, -488, -297, -131]}, "seebeck_coefficient_with_scattering_by_density_of_states_microvolt_per_K": {"300 K": [-422, -231, -63, 2], "600 K": [-516, -319, -130, 8], "900 K": [-583, -386, -192, -25]}, "seebeck_coefficient_by_axis_microvolt_per_K": {"a": {"300 K": [-477, -283, -119, -57], "600 K": [-605, -408, -227, -98], "900 K": [-683, -487, -295, -131]}, "c": {"300 K": [-460, -268, -133, -68], "600 K": [-624, -428, -253, -101], "900 K": [-694, -501, -308, -129]}}, "conductivity_over_relaxation_time_1e18_per_ohm_m_s": {"300 K": [0.058, 0.58, 5.4, 30], "600 K": [0.044, 0.43, 4.0, 26], "900 K": [0.031, 0.3, 2.9, 21]}, "conductivity_over_relaxation_time_by_axis_1e18_per_ohm_m_s": {"a": {"300 K": [0.079, 0.78, 7.4, 39], "600 K": [0.059, 0.59, 5.4, 34], "900 K": [0.041, 0.41, 3.9, 28]}, "c": {"300 K": [0.017, 0.16, 1.3, 12], "600 K": [0.013, 0.13, 1.2, 9.3], "900 K": [0.0096, 0.095, 0.91, 7.2]}}, "undoped_seebeck_coefficient_microvolt_per_K": {"900 K": -584}, "undoped_seebeck_coefficient_with_scattering_by_density_of_states_microvolt_per_K": {"900 K": -706}, "undoped_seebeck_coefficient_by_axis_microvolt_per_K": {"a": {"900 K": -640}, "c": {"900 K": -228}}, "undoped_conductivity_over_relaxation_time_1e18_per_ohm_m_s": {"900 K": 0.0022}, "undoped_conductivity_over_relaxation_time_by_axis_1e18_per_ohm_m_s": {"a": {"900 K": 0.0028}, "c": {"900 K": 0.00088}}, "undoped_carriers_of_each_sign_per_cm3": {"900 K": 5.8e+16}, "fermi_level_above_the_conduction_band_bottom_eV": {"300 K": [-0.08, -0.01, 0.08, 0.22], "600 K": [-0.23, -0.11, 0.02, 0.2], "900 K": [-0.42, -0.24, -0.06, 0.16]}, "conductivity_mass_in_electron_masses": {"300 K": [0.49, 0.49, 0.53, 0.94], "600 K": [0.65, 0.65, 0.71, 1.1], "900 K": [0.93, 0.93, 0.98, 1.3]}, "seebeck_mass_in_electron_masses": {"300 K": [0.87, 0.88, 0.98, 2.0], "600 K": [1.2, 1.2, 1.3, 1.8], "900 K": [1.5, 1.5, 1.5, 1.7]}, "highest_power_factor_over_relaxation_time_1e10_W_per_m_K2_s": {"300 K": 13, "600 K": 28, "900 K": 39}, "doping_at_that_power_factor_per_cm3": {"300 K": 6e+20, "600 K": 5e+20, "900 K": 6e+20}, "seebeck_coefficient_at_that_power_factor_microvolt_per_K": {"300 K": -80, "600 K": -136, "900 K": -167}, "with_a_coefficient_of_at_least_100_microvolt_per_K": {"highest_power_factor_over_relaxation_time_1e10_W_per_m_K2_s": {"300 K": 9.3}, "doping_at_that_power_factor_per_cm3": {"300 K": 2e+20}, "seebeck_coefficient_at_that_power_factor_microvolt_per_K": {"300 K": -100}}, "gap_of_these_bands_eV": 1.36}, "ground_state": {"method": "r²SCAN+rVV10", "program": "dft", "energy_above_hull_meV_per_atom": 13, "magnetic_order": "none"}, "notes_on_the_results": {"notes": ["The bands have a gap of 1.36 eV, against a gap of 1.45 eV without spin–orbit coupling.", "Within 0.3 eV of their bottom, the conduction bands have minima at a point near k = (0, 0, 0.31) (2 valleys) and at K (one valley, 0.15 eV higher). Here k is in the reciprocal axes of the conventional cell. Valleys with a barrier of under 15 meV between them count as one.", "The undoped values hang on the gap, and the coefficient above all on the assumption that electrons and holes have the same relaxation time. At 900 K they hold only for a perfect crystal, since a real one's defects can outnumber so few carriers. At 300 and 600 K the gap is too wide for the sums to give them.", "The highest power factor is sought among the dopings of 10¹⁷ to 10²¹ per cm³ that give the coefficient the carriers' own sign, and leave the Fermi level within 0.5 eV of the gap. At 300 K its coefficient is under 100 μV/K in size, so the carriers' own conduction of heat would leave a poor thermoelectric."]}, "run_times": {"this_property": ["r²SCAN single point, 2 runs (13 atoms): 6 s (36 k-points) and 25 s (135 k-points) on 4 vCPUs (Intel Xeon).", "r²SCAN single point with band energies, 2 runs (13 atoms, 36 k-points): 6 s (bands at 7 k-points) and 10 s (bands at 39 k-points) on 4 vCPUs (AMD EPYC 9R45).", "r²SCAN single point with band energies (13 atoms, 36 k-points, bands at 18 k-points): 3 s on one H100 GPU.", "r²SCAN+SOC single point with band energies, 2 runs (13 atoms, 36 k-points): 41 s (bands at 12 k-points) and 48 s (bands at 20 k-points) on 4 vCPUs (Intel Xeon 6975P-C).", "r²SCAN+SOC single point with band energies (13 atoms, 36 k-points, bands at 74 k-points): 3 s on one H100 GPU.", "BoltzTraP2, band interpolation and Boltzmann transport (13 atoms, 14 bands, 78 irreducible k-points): 5 s on 4 vCPUs (AMD EPYC).", "BoltzTraP2, band interpolation and search for valleys (13 atoms, 14 bands, 78 irreducible k-points): 3 s on 4 vCPUs (AMD EPYC).", "Together these used 9.6 vCPU-minutes and 6 s of an H100."]}}